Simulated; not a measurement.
{"formula": "HfTi2Ru", "space_group": "P4/mmm", "property": "electric field gradients and quadrupole couplings", "method": {"name": "r²SCAN", "program": "dft", "known_error": "In our tests on 74 crystals, 83 quadrupole couplings of various elements lay typically 10% from the measured ones, and within 25% four times in five, though small ones can be far off."}, "notes": ["The gradients are for atoms at rest. Vzz is the tensor's principal value of largest size. A coupling is the size of eQVzz/h, for the isotope's tabulated quadrupole moment Q (Stone, IAEA, INDC(NDS)-0833, 2021).", "Spin–orbit coupling is left out, which can move the gradients at and beside Hf. In our tests it moved some heavy elements' by next to nothing, and Bi's in Bi₂Se₃ by over half."], "caution": "Some of these results are doubtful; see the notes after them.", "structure": {"cell": {"a": 3.1, "c": 7.038}, "sites": [["Hf", "1a", 0, 0, 0], ["Ti", "2h", 0.5, 0.5, 0.2874], ["Ru", "1b", 0, 0, 0.5]], "relaxed_in": "r²SCAN", "starting_structure": "a calculated one from the Alexandria database"}, "values": {"sites": {"Hf": {"Vzz_1e21_V_per_m2": 1.3, "asymmetry": 0.0, "isotope": "177Hf", "quadrupole_coupling_size_MHz": 106, "highest_NQR_line_MHz": 22.7}, "Ti": {"Vzz_1e21_V_per_m2": 0.63, "asymmetry": 0.0, "Vzz_axis": "along c", "isotope": "49Ti", "quadrupole_coupling_size_MHz": 3.76, "highest_NQR_line_MHz": 0.807}, "Ru": {"Vzz_1e21_V_per_m2": 0.2, "asymmetry": 0.0, "isotope": "101Ru", "quadrupole_coupling_size_MHz": 2.25, "highest_NQR_line_MHz": 0.675}}}, "ground_state": {"method": "r²SCAN", "program": "dft", "energy_above_hull_meV_per_atom": 73, "magnetic_order": "none"}, "notes_on_the_results": {"notes": ["At Hf and Ru, a coarser mesh of k-points may change the gradient by up to a quarter, or by 0.04 × 10²¹ V/m² where it is small.", "The remaining notes are on the crystal's structure and ground state.", "Another structure of this formula, one from Alexandria in space group Immm, lies 67 meV per atom below the crystal."]}, "run_times": {"this_property": ["r²SCAN single point with electric field gradients (4 atoms, 14,256 k-points): 33 s on 16 vCPUs (Intel Xeon).", "r²SCAN single point with electric field gradients (4 atoms, 5,408 k-points): 22 s on 4 vCPUs (AMD EPYC).", "Together these used 10 vCPU-minutes."]}}